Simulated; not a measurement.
{"formula": "CaNiNpO6", "space_group": "C2/c", "property": "magnetic ground state among collinear orders", "method": {"name": "r²SCAN+U (U = 2.4 eV on Ni)", "program": "dft", "known_error": "On oxides and halides with a U in our tests, it told rightly whether a magnet has a net moment or is an antiferromagnet in 158 of 184, missed measured ordered moments by 0.3 μB on average, and gave an order to 10 of 11 that really have none."}, "notes": ["The moments are spins alone, and a site's is that within a sphere whose radius is about 0.4 of its atom's shortest bond.", "A label such as O2 counts that element's sites, in the structure's order.", "The values with spin–orbit coupling rest on a further run, with no atom moved and the spins started along c. All the others leave it out.", "In our tests on oxides, the gap in r²SCAN with a U missed measured ones by 0.5 eV on average, and was about as often too wide as too narrow.", "With spin–orbit coupling a gap in r²SCAN+U is usually too narrow, so it needn't be nearer the real one than the gap without."], "caution": "Some of these results are doubtful; see the notes after them.", "values": {"magnetic_order": "antiferromagnetic", "kind_of_order_is_decided_in_this_method": true, "net_moment_μB_per_formula_unit": 0.0, "site_moments_μB": {"Ni": [0.97, -0.97], "O2": [0.03, -0.03], "O1": [0.05, -0.05], "O3": [0.06, -0.06]}, "with_spin_orbit": {"sizes_of_spin_moments_μB": {"Ni": 0.98}}, "without_it_on_the_same_k_points": {"sizes_of_spin_moments_μB": {"Ni": 0.97}}, "list_of_orders": [{"order": "parallel spins (1.2 μB on Ni)", "energy_meV_per_magnetic_atom": 0}, {"order": "spins opposed in none of the Ni–Ni pairs at 5.19 Å and half at 5.89 Å (1.2 μB on Ni)", "energy_meV_per_magnetic_atom": 4.8}, {"order": "spins opposed in none of the Ni–Ni pairs at 5.19 Å and all at 5.89 Å (1.2 μB on Ni)", "energy_meV_per_magnetic_atom": 10.4}, {"order": "the ground state's order (spins opposed in 2/3 of the Ni–Ni pairs at 5.19 Å and half at 5.89 Å)", "energy_meV_per_magnetic_atom": 24}]}, "structure": {"cell": {"a": 5.329, "b": 8.792, "c": 10.121, "beta": 91.89}, "sites": [["Ca", "4a", 0, 0, 0], ["Ni", "4e", 0, 0.325, 0.25], ["Np", "4e", 0, 0.6619, 0.25], ["O", "8f", 0.1337, 0.4856, 0.3575], ["O", "8f", 0.1696, 0.1765, 0.3523], ["O", "8f", 0.1702, 0.1865, 0.8617]], "relaxed_in": "r²SCAN+U (U = 2.4 eV on Ni)", "starting_structure": "a calculated one from the Alexandria database"}, "ground_state": {"method": "r²SCAN+U", "program": "dft", "energy_above_hull_meV_per_atom": 107}, "notes_on_the_results": {"notes": ["By their coarse meshes of k-points, the list's energies can be several meV off.", "The crystal's relaxation began in space group P-31c with 18 atoms in the primitive cell, and didn't keep that symmetry.", "Spins are opposed in half of the Ni–Ni pairs at 5.14 Å and in all at 5.33 Å.", "This is the lowest state found from nine collinear starts. The list's distances and energies, per Ni, are from rougher runs with fewer k-points, on the structure to which parallel spins first relaxed. With the two compared states relaxed and with the full k-points, this state lies 1.2 meV per Ni below parallel spins. The list leaves out further states, from +28 up.", "This order ends lower than in the list, after a relaxation that strains the crystal by up to 3.4% and shifts atoms by up to 0.11 Å.", "The starting structure's symmetry leaves electrons in a partly filled degenerate level, which this order's lower symmetry splits. Parallel spins weren't found with the same distortion, so the small difference between the two may hold more than a coupling of the spins.", "The electrons with a U may settle in several states, and this is the lowest that a search found in this cell.", "The ground state's band edges weren't searched for again with spin–orbit coupling, so its gap with that may be too wide."]}}